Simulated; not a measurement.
{"formula": "La2TiIr3Ge4", "space_group": "P-4m2", "property": "optical response and colour of a metal", "method": {"name": "r²SCAN", "program": "dft", "known_error": "In our tests on 21 metals, its reflectance near 633 nm missed the measured one by 4 percentage points in the median, but by 19 to 28 in copper, TiN and AuAl₂, and in an earlier test by 38 in VN."}, "notes": ["The spectrum is that of independent particles, without local fields or spin–orbit coupling. The free electrons' damping isn't calculated, but taken as 0.1 eV. The transitions between bands are smeared by 0.1 eV, and their lifetimes, which would smooth peaks and dips, are left out.", "A reflectance is a flat surface's at normal incidence, and the colour is that of its mirror reflection in daylight. They and ε are means over polarisations. The film is free-standing and has that mean ε, and the sunlight is AM1.5G. The sphere is far smaller than the wavelength, and a value for a range is a mean over photon energy.", "r²SCAN misplaces the f levels of La, so the transitions from or to them are unreliable.", "The lowest plasmon is taken as the first energy at which ε₁ rises through zero with an ε₂ under 2, or under 5 if that zero is sharp. The strongest peak of energy loss can lie far higher. Over 8 eV ε₁ often grazes zero, so the plasmon can be many eV wide, and another zero could have counted. Its energy hasn't been tested against measurement."], "structure": {"cell": {"a": 4.254, "c": 10.615}, "sites": [["La", "2g", 0, 0.5, 0.2588], ["Ti", "1a", 0, 0, 0], ["Ir", "1b", 0.5, 0.5, 0], ["Ir", "2g", 0, 0.5, 0.6215], ["Ge", "1c", 0.5, 0.5, 0.5], ["Ge", "1d", 0, 0, 0.5], ["Ge", "2g", 0, 0.5, 0.8588]], "relaxed_in": "r²SCAN", "starting_structure": "a calculated one from the Alexandria database"}, "values": {"unscreened_plasma_energy_of_free_electrons_eV": 3.71, "least_unscreened_plasma_energy_over_polarisations_eV": 2.13, "polarisation_of_plasmon_and_onset": "across c", "lowest_plasmon_eV": 16.0, "interband_onset_eV": null, "reflectance_percent": {"450 nm": 45, "550 nm": 47, "633 nm": 48, "650 nm": 49}, "permittivity_at_633_nm": {"ε1": 0.48, "ε2": 15}, "interband_ε2": {"0.5 eV": 54, "0.75 eV": 35, "1 eV": 25, "1.25 eV": 21, "1.5 eV": 25, "2 eV": 15, "3 eV": 10, "5 eV": 9.1}, "colour_CIELAB": {"L*": 74, "a*": -1, "b*": 2, "C*": 3}, "sunlight_absorbed_by_an_opaque_piece_percent": 45, "daylight_through_a_10_nm_film_percent": 30, "width_of_hyperbolic_range_eV": 0.0, "absorption_of_a_small_sphere_in_water_um2_per_um3": {"400 to 700 nm": 18, "700 to 1350 nm": 6.2}, "mean_interband_ε2_from_800_to_2500_nm": 29}, "ground_state": {"method": "r²SCAN", "program": "dft", "energy_above_hull_meV_per_atom": 74, "magnetic_order": "none"}, "notes_on_the_results": {"notes": ["The free electrons' plasma energy is 3.71 eV (4.3 across c and 2.1 along c). The plasmon is given for light polarised across c, where the crystal conducts best. That polarisation's ε₁ first rises through zero at 1.95 eV, but with an ε₂ of 14 that is too damped to count as a plasmon. The lowest zero that is sharp, or has little loss, is the plasmon at 16.00 eV.", "For light polarised across c, the ε₂ of the transitions between bands is already over 1 at 0.3 eV, the lowest energy that is looked at, so no onset is given. A clear window, in which it stays under 1 just above the plasmon, is looked for only where the plasmon lies under 5 eV.", "The absorption of a small sphere of it in water has no strong, clear peak between 0.5 and 5 eV, but rises to 49 μm² per μm³ by 5 eV. The sphere's plasmon needs ε₁ near −3.5 and a small ε₂.", "From 6.30 eV to 7.08 eV, ε₁ is negative for one polarisation and positive for another, and that is the widest of several such stretches. But to count as hyperbolic it has to be larger in size than ε₂ in both, and no such range is 0.05 eV wide. Within that stretch it comes nearest at 6.60 eV, where ε is 0.74 + 6.9i across c and −1.9 + 7.3i along c."]}, "run_times": {"this_property": ["r²SCAN single point with independent-particle optics (10 atoms, 294 k-points, 147-point k-mesh for the optics, 173 bands, k·p interpolation between the k-points): 81 s on 4 vCPUs (AMD EPYC)."]}}